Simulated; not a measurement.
{"formula": "SrP2", "space_group": "P2_1/m", "property": "orbital make-up of the electronic states", "method": {"name": "r²SCAN, with Löwdin's projections of the states", "program": "our DFT code", "known_error": "In our tests on 61 crystals, our DFT code and VASP agreed within 0.05 eV on a centre and 1 point on a share nine times in ten, but another choice of orbitals often changes a share by 10 to 60% of itself, and typically moves a centre by 0.1 eV, or by 0.3 for an early metal's d and 0.7 for a metal's p."}, "notes": ["Our DFT code projects the states on free atoms' orbitals, made orthogonal by Löwdin's method, and our own script averages over energy, so counts and shares are approximate.", "A shell's centre is the mean energy of the middle 80% of its filled states, over all its element's atoms, and its marks are the means around their 10% and 90% points. Its count includes its share of the bonds, so a formally empty shell has one too.", "Energies are from the Fermi level, and states are counted down to −17 eV. A shell may have gaps between its marks, so its centre is a mean and needn't be a level. Weight in a distant band can pull a mark far out, and the centre too.", "Densities of states are of both spins, and are converged to about 5%, except beside narrow peaks and in dips. Those at the Fermi level are averaged over about 0.1 eV, so beside a steep edge they take in its tail.", "The rest of the states lies in shells that aren't named, such as most elements' outer s, or in no orbital, as between the atoms. Most metals' empty p shells aren't projected on, so their neighbours' counts and shares take in part of that weight.", "The empty d shell of Sr is projected on for the shares, and not for the counts.", "The d shell of Sr is wide enough to take in part of the neighbours' states, so its weight at the Fermi level can be too high."], "caution": "The crystal's structure or ground state is in some doubt; see the notes after the results.", "structure": {"cell": {"a": 4.329, "b": 3.73, "c": 8.718, "beta": 99.71}, "sites": [["Sr", "2e", 0.0753, 0.25, 0.2251], ["P", "2e", 0.4805, 0.25, 0.9275], ["P", "2e", 0.652, 0.25, 0.4843]], "relaxed_in": "r²SCAN", "starting_structure": "a calculated one from the Alexandria database"}, "values": {"filled_shells": {"P 3p": {"electrons_per_atom": 3.9, "centre_eV": -3.47, "lower_mark_eV": -7.8, "upper_mark_eV": -1.0}}, "states_at_the_fermi_level_per_eV_per_atom": 0.2, "mean_states_per_eV_per_atom_in_ranges_from_the_fermi_level": {"−1.5 to 0 eV": 0.35, "−0.3 to 0 eV": 0.22, "0 to 0.3 eV": 0.19, "0 to 1.5 eV": 0.23}, "shares_at_the_fermi_level_percent": {"P 3p": 65, "Sr 4d": 17, "the rest": 18}, "states_at_the_fermi_level_per_eV_per_atom_of_its_element": {"Sr 4d": 0.1, "P 3p": 0.2}}, "ground_state": {"method": "r²SCAN", "program": "our DFT code", "energy_above_hull_meV_per_atom": 95, "magnetic_order": "none"}, "notes_on_the_results": {"notes": ["Within 1.5 eV of the Fermi level the density of states, per eV and atom and averaged over about 0.1 eV, is highest (0.43) at −1.40 eV. Within 1.5 eV of the Fermi level it is lowest (0.16) at +0.30 eV.", "The remaining notes are on the crystal's structure and ground state.", "The crystal lies 95 meV per atom above another structure of this formula, one from the Materials Project in space group P2_1/c."]}, "run_times": {"this_property": ["Our DFT code, r²SCAN single point with density of states, 2 runs (6 atoms, 320 k-points, 2,160-point k-mesh for the density of states): 13 to 15 s each on 16 vCPUs (Intel Xeon).", "Of these, the runs added for the analysis of the shells (methods run: r²SCAN) used 3.5 vCPU-minutes.", "Of these, the runs added for the analysis of the Fermi level (methods run: r²SCAN) used 4.0 vCPU-minutes.", "A calculation may also rest on runs that weren't added for it."]}}